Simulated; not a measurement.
{"formula": "ZrTiMoCu", "space_group": "F-43m", "property": "Bader charges", "method": {"name": "r²SCAN, with Bader's analysis of the density", "program": "our DFT code", "known_error": "In our tests on over 100 crystals, our DFT code's and VASP's mean charges of an element differed by 0.01 e in the median, and by about 0.3 e at most, in perchlorates, where our DFT code's match a calculation with all the electrons."}, "notes": ["A Bader charge is not an oxidation state: in a salt it's usually smaller, and in an alloy it also counts how the atoms share the space.", "Our own script averages the atoms' charges, and gives any maximum of the density on a bond between two like atoms of a non-metal or metalloid to those atoms.", "Electrons between the atoms, as in an electride, count as an atom's unless the density has a maximum there."], "values": {"mean_charges_e": {"Zr": 1.2, "Ti": 1.18, "Mo": -1.39, "Cu": -0.99}, "mean_basin_volumes_Å3": {"Zr": 14.4, "Ti": 11.2, "Mo": 23.1, "Cu": 16.9}}, "structure": {"cell": {"a": 6.403}, "sites": [["Zr", "4a", 0, 0, 0], ["Ti", "4b", 0.5, 0.5, 0.5], ["Mo", "4c", 0.25, 0.25, 0.25], ["Cu", "4d", 0.75, 0.75, 0.75]], "relaxed_in": "r²SCAN", "starting_structure": "a calculated one from the Alexandria database"}, "ground_state": {"method": "r²SCAN", "program": "our DFT code", "energy_above_hull_meV_per_atom": 92, "magnetic_order": "none"}, "run_times": {"this_property": ["Our DFT code, r²SCAN single point with Bader charges (4 atoms, 15×15×15 k-mesh): 10 s on 4 vCPUs (AMD EPYC)."]}}